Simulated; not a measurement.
{"formula": "Sr4Pd2Cu", "space_group": "Cm", "property": "relaxed structure and formation energy", "method": {"name": "r²SCAN", "program": "dft", "known_error": "On alloys and other crystals with few anions or none in our tests, it missed measured formation enthalpies by 0.05 eV per atom and volumes by 1.5% on average. Its competing phases and elements may have used any of our builds. Put on one zero, their energies agreed within 0.13 meV per atom in nine of ten, but about one magnetic run in fifty ended in another state."}, "notes": ["A learned potential took the relaxation's first steps, and DFT finished it. No distortion of lower symmetry was looked for, except any that an order of spins or orbitals brings, so the crystal may be unstable against one.", "The hull is built from a list of measured and predicted phases of these elements, in the same method. Most of those were relaxed by a learned potential and then loosely by DFT, which in a few left the potential's cell as it was.", "In our tests the cohesive energies of 22 transition metals missed by 0.4 eV per atom on average, and a compound carries its elements' errors in proportion.", "The states at the Fermi level are averaged over about 0.1 eV.", "A label such as Sr1 counts that element's sites, in the structure's order.", "The formation energy is relative to fcc Sr (ferromagnetic in r²SCAN, unlike the real metal; the moments lower that metal by about 8 meV per Sr atom), fcc Pd (ferromagnetic in r²SCAN, unlike the real metal; the moments lower that metal by about 10 meV per Pd atom) and fcc Cu.", "Our list of phases has no other structure of this formula, so none was compared."], "values": {"formation_energy_eV_per_atom": -0.357, "energy_above_hull_meV_per_atom": 49, "cohesive_energy_eV_per_atom": 3.11, "band_gap_eV": 0.0, "states_at_fermi_level_per_eV_per_atom": 0.4, "unenhanced_sommerfeld_coefficient_mJ_per_K2_per_mol_of_atoms": 0.95, "density_g_per_cm3": 4.7, "volume_Å3_per_atom": 31.61, "magnetic_order": "none", "dimensions_of_bonding": 3, "is_polar": true, "nearest_neighbours_Å": {"Pd–Cu": 2.65, "Pd–Pd": 2.91, "Sr–Pd": 3.07, "Sr–Cu": 3.08}, "neighbours": {"Sr1 and Sr2": "2 Cu at 3.08 to 3.45 Å, 3 Pd at 3.13 to 3.25 Å and 4 Sr at 3.90 to 4.00 Å", "Sr3": "4 Pd (1 at 3.15, 1 at 3.20 and 2 at 3.23 Å) and 1 Cu at 3.38 Å", "Sr4": "4 Pd (1 at 3.14, 2 at 3.21 and 1 at 3.37 Å), 1 Cu at 3.57 Å and 8 Sr at 3.78 to 4.20 Å", "Sr5": "4 Pd at 3.14 to 3.36 Å, 2 Cu at 3.19 and 3.27 Å and 8 Sr at 3.85 to 4.19 Å", "Sr6": "3 Pd (1 at 3.07, 1 at 3.10 and 1 at 3.14 Å), 2 Cu at 3.13 and 3.25 Å and 2 Sr at 3.78 and 3.90 Å", "Pd1": "7 Sr at 3.07 to 3.37 Å", "Pd2": "2 Pd at 2.91 Å and 7 Sr at 3.14 to 3.25 Å", "Pd3": "1 Cu at 2.65 Å, 1 Pd at 2.91 Å and 7 Sr at 3.10 to 3.36 Å", "Cu1": "7 Sr at 3.13 to 3.45 Å", "Cu2": "2 Pd at 2.65 Å (113° apart) and 7 Sr at 3.08 to 3.57 Å"}, "lowest_mixture_of_other_formulas": [{"formula": "Sr3Pd2", "space_group": "R-3", "share_of_atoms": 0.714, "formation_energy_eV_per_atom": -0.538, "structure_is_by_analogy": true}, {"formula": "SrCu", "space_group": "P6_3/mmc", "share_of_atoms": 0.286, "formation_energy_eV_per_atom": -0.076, "structure_is_from": "the Materials Project"}], "energy_above_that_mixture_meV_per_atom": 49}, "structure": {"cell": {"a": 12.29, "b": 9.179, "c": 8.283, "beta": 108.72}, "sites": [["Sr", "2a", 0, 0, 0], ["Sr", "2a", 0.0101, 0, 0.5061], ["Sr", "2a", 0.4889, 0, 0.9917], ["Sr", "2a", 0.5006, 0, 0.5038], ["Sr", "4b", 0.221, 0.2451, 0.8594], ["Sr", "4b", 0.2408, 0.2472, 0.3639], ["Pd", "2a", 0.2776, 0, 0.1378], ["Pd", "2a", 0.2896, 0, 0.64], ["Pd", "4b", 0.4327, 0.2592, 0.714], ["Cu", "2a", 0.7796, 0, 0.1355], ["Cu", "2a", 0.8069, 0, 0.6531]], "relaxed_in": "r²SCAN", "before_relaxation": {"source": "a calculated one from the Alexandria database", "space_group": "Cm", "cell": {"a": 12.363, "b": 9.207, "c": 8.373, "beta": 109.16}, "sites": [["Sr", "2a", 0, 0, 0], ["Sr", "2a", 0.0071, 0, 0.5062], ["Sr", "2a", 0.4895, 0, 0.9924], ["Sr", "2a", 0.4988, 0, 0.5043], ["Sr", "4b", 0.2198, 0.245, 0.8605], ["Sr", "4b", 0.2361, 0.247, 0.3644], ["Pd", "2a", 0.2787, 0, 0.1409], ["Pd", "2a", 0.286, 0, 0.6398], ["Pd", "4b", 0.4327, 0.2583, 0.7158], ["Cu", "2a", 0.7806, 0, 0.1374], ["Cu", "2a", 0.8016, 0, 0.6522]]}}, "notes_on_the_results": {"notes": ["No lower state came from starting with parallel spins."]}, "run_times": {"relaxation_and_ground_state": ["The learned potential PET-MAD, first guess at the structure, which DFT may not use (14 atoms): 17 s on 4 vCPUs (AMD EPYC).", "r²SCAN single point, 2 runs (14 atoms): 32 s (84 k-points, light settings) and 62 s (24 k-points, spin-polarised) on 4 vCPUs.", "r²SCAN single point, 3 runs (14 atoms): from 19 s (243 k-points) to 33 s (84 k-points, spin-polarised, light settings) on 16 vCPUs (AMD EPYC), summing to 81 s.", "r²SCAN relaxation (14 atoms, 105 k-points, 4 steps): 27 s on 16 vCPUs (AMD EPYC).", "r²SCAN single point with band energies (14 atoms, 100 k-points, bands at 166 k-points): 35 s on 16 vCPUs (AMD EPYC).", "Together these used 46 vCPU-minutes."]}}